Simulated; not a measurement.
{"formula": "LaScSi", "space_group": "P4/nmm", "property": "relaxed structure and formation energy", "method": {"name": "r²SCAN", "program": "dft", "known_error": "On alloys and other crystals with few anions or none in our tests, it missed measured formation enthalpies by 0.05 eV per atom and volumes by 1.5% on average. Its competing phases and elements may have used any of our builds. Put on one zero, their energies agreed within 0.13 meV per atom in nine of ten, but about one magnetic run in fifty ended in another state."}, "notes": ["A learned potential took the relaxation's first steps, and DFT finished it. No distortion of lower symmetry was looked for, except any that an order of spins or orbitals brings, so the crystal may be unstable against one.", "The hull is built from a list of measured and predicted phases of these elements, in the same method. Most of those were relaxed by a learned potential and then loosely by DFT, which in a few left the potential's cell as it was.", "In our tests the cohesive energies of 22 transition metals missed by 0.4 eV per atom on average, and a compound carries its elements' errors in proportion.", "The states at the Fermi level are averaged over about 0.1 eV.", "The formation energy is relative to double hcp La, hcp Sc (ferromagnetic in r²SCAN, unlike the real metal; the moments lower that metal by about 40 meV per Sc atom) and diamond Si.", "r²SCAN can give a metal moments that are too large, or that the real one lacks, and can choose the wrong order."], "caution": "Some of these results are doubtful; see the notes after them.", "values": {"formation_energy_eV_per_atom": -0.701, "energy_above_hull_meV_per_atom": 0, "cohesive_energy_eV_per_atom": 4.91, "band_gap_eV": 0.0, "states_at_fermi_level_per_eV_per_atom": 0.6, "unenhanced_sommerfeld_coefficient_mJ_per_K2_per_mol_of_atoms": 1.4, "density_g_per_cm3": 4.59, "volume_Å3_per_atom": 25.56, "magnetic_order": "ferromagnetic", "kind_of_order_is_decided_in_this_method": true, "net_moment_μB_per_formula_unit": 1.65, "dimensions_of_bonding": 3, "is_polar": false, "nearest_neighbours_Å": {"Sc–Si": 2.85, "La–Si": 3.27}, "neighbours": {"La": "5 Si (4 at 3.27 and 1 at 3.31 Å), 4 Sc at 3.60 Å and 4 La at 3.84 Å", "Sc": "4 Si at 2.85 Å, 4 Sc at 3.10 Å and 4 La at 3.60 Å", "Si": "4 Sc at 2.85 Å and 5 La (4 at 3.27 and 1 at 3.31 Å)"}, "lowest_mixture_of_other_formulas": [{"formula": "Sc5Si3", "space_group": "P6_3/mcm", "share_of_atoms": 0.533, "formation_energy_eV_per_atom": -0.81, "structure_is_from": "the Materials Project"}, {"formula": "La5Si3", "space_group": "I4/mcm", "share_of_atoms": 0.356, "formation_energy_eV_per_atom": -0.676, "structure_is_from": "the Materials Project"}, {"formula": "La", "share_of_atoms": 0.111}], "energy_above_that_mixture_meV_per_atom": -28}, "structure": {"origin_choice": 2, "cell": {"a": 4.38, "c": 7.994}, "sites": [["La", "2c", 0.25, 0.25, 0.3581], ["Sc", "2a", 0.75, 0.25, 0], ["Si", "2c", 0.25, 0.25, 0.7722]], "relaxed_in": "r²SCAN", "before_relaxation": {"source": "a calculated one from the Alexandria database", "space_group": "P4/nmm", "origin_choice": 2, "cell": {"a": 4.363, "c": 7.95}, "sites": [["La", "2c", 0.25, 0.25, 0.3551], ["Sc", "2a", 0.75, 0.25, 0], ["Si", "2c", 0.25, 0.25, 0.7707]]}}, "notes_on_the_results": {"notes": ["Another structure of this formula, one from the Materials Project in space group I4/mmm, lies 1 meV per atom above the crystal, which counts as a tie, and has nearly the same volume."]}, "run_times": {"relaxation_and_ground_state": ["The learned potential PET-MAD, first guess at the structure, which DFT may not use (6 atoms): 10 s on 4 vCPUs (Intel Xeon).", "r²SCAN single point, 10 runs: from 6 s (6 atoms, 192 k-points, light settings) to 46 s (12 atoms, 128 k-points, spin-polarised, light settings) on 4 vCPUs (Intel Xeon), summing to 3.4 min.", "r²SCAN single point, 7 runs (spin-polarised): from 14 s to 25 s (both of those: 12 atoms, 128 k-points, light settings) on 16 vCPUs (Intel Xeon), summing to 2.1 min.", "r²SCAN relaxation, 2 runs (spin-polarised, 5 steps): 13 s (6 atoms, 294 k-points) and 23 s (12 atoms, 144 k-points) on 16 vCPUs (Intel Xeon).", "r²SCAN single point (6 atoms, 192 k-points, spin-polarised, light settings): 2.9 min on 4 vCPUs (Intel Xeon).", "r²SCAN single point with band energies (6 atoms, 576 k-points, bands at 160 k-points, spin-polarised): 17 s on 16 vCPUs (Intel Xeon).", "Together these used 74 vCPU-minutes."]}}